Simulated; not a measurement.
{"formula": "BiRuSbO6", "space_group": "P-31c", "property": "magnetic ground state among collinear orders", "method": {"name": "r²SCAN", "program": "dft", "known_error": "On insulators without a U in our tests, it told rightly whether a magnet has a net moment or is an antiferromagnet in 124 of 135, missed measured ordered moments by 0.4 μB on average, and gave an order to 9 of 22 that really have none. Its competing phases and elements may have used one too. Put on one zero, their energies agreed within 0.13 meV per atom in nine of ten, but about one magnetic run in fifty ended in another state."}, "notes": ["The moments are spins alone, and a site's is that within a sphere whose radius is about 0.4 of its atom's shortest bond. That holds only a third to three quarters of a 4d or 5d ion's spin.", "The values with spin–orbit coupling rest on a further run, with no atom moved and the spins started along c. All the others leave it out.", "The ground state's two gaps alone don't show whether spin–orbit coupling has inverted the bands.", "With spin–orbit coupling a gap in r²SCAN is usually too narrow, unless the bands are inverted, so it needn't be nearer the real one than the gap without.", "The magnetic orders were compared without spin–orbit coupling, which is strong on Ru, and can change which is lowest."], "caution": "Some of these results are doubtful; see the notes after them.", "values": {"magnetic_order": "antiferromagnetic", "kind_of_order_is_decided_in_this_method": true, "net_moment_μB_per_formula_unit": 0.0, "site_moments_μB": {"Ru": [1.13, -1.13], "O": [0.06, -0.06]}, "with_spin_orbit": {"sizes_of_spin_moments_μB": {"Ru": 1.12}}, "without_it_on_the_same_k_points": {"sizes_of_spin_moments_μB": {"Ru": 1.13}}, "list_of_orders": [{"order": "the ground state's order (spins opposed in none of the Ru–Ru pairs at 5.28 Å and all at 5.80 Å)", "energy_meV_per_magnetic_atom": -14.4}, {"order": "spins opposed in none of the Ru–Ru pairs at 5.28 Å and half at 5.80 Å", "energy_meV_per_magnetic_atom": -7.5}, {"order": "parallel spins", "energy_meV_per_magnetic_atom": 0}, {"order": "spins opposed in 2/3 of the Ru–Ru pairs at 5.28 Å and 1/3 at 5.80 Å", "energy_meV_per_magnetic_atom": 2.6}]}, "structure": {"cell": {"a": 5.279, "c": 9.874}, "sites": [["Bi", "2b", 0, 0, 0], ["Ru", "2c", "1/3", "2/3", 0.25], ["Sb", "2d", "2/3", "1/3", 0.25], ["O", "12i", 0.0002, 0.3682, 0.1401]], "relaxed_in": "r²SCAN", "starting_structure": "a calculated one from the Alexandria database"}, "ground_state": {"method": "r²SCAN", "program": "dft", "energy_above_hull_meV_per_atom": 69}, "notes_on_the_results": {"notes": ["By their coarse meshes of k-points, the list's energies can be several meV off.", "Spins are parallel out to 5.28 Å, and opposed in all of the Ru–Ru pairs at 5.80 Å and in all at 7.84 Å. The spins form alternating (001) layers, 4.9 Å apart.", "This is the lowest state found from seven collinear starts. The list's distances and energies, per Ru, are from rougher runs with fewer k-points, on the structure relaxed from parallel spins. With the full k-points, and relaxed only where that promised a gain, this state lies 14.4 meV per Ru below parallel spins. Relaxing this order promised next to no gain, so its structure is the one to which the parallel start relaxed. The list leaves out further states, from +5.7 up.", "Without a U, the gap in r²SCAN of a compound with moments on an open d shell can be several times too narrow."]}}